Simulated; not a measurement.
{"series": "A molecule breaks one of a surface atom's bonds (the etchant: HX; the proton's relay: none; the surface: Ge(100)-(2×1), with one X on each dimer atom; the site: 1; the bond: to *Ge (a back bond); the atom's end groups: X; the atom's bonds to the solid: 3)", "what_changes": "the halogen X", "about": "These values are gathered from the members' own records, and the series may have further members that aren't given here. A pair of members is compared in the methods that have both. The methods disagree on it if two put it in opposite orders, each by more than any stated margin, and it's otherwise too close to tell if one is within that margin. Signs are counted likewise. A percentage is null where the mean size is within the margin. Agreement between methods doesn't show that they're right.", "quantities": [{"quantity": "the barrier from the lowest earlier minimum on the surface to the saddle, in eV", "methods_and_checks": [{"for": ["F"], "about": "Plane-wave PAW DFT on slabs in VASP 6.6.1, with no zero-point terms. A learned potential proposed the structures, r²SCAN+rVV10 converged them, and any other method is a single point on those. Where 17 saddles from the same search were set against experiments, mostly for small molecules on silicon and metals, r²SCAN+rVV10's energy from the gas was off by 0.38 eV on average (70% of their mean size), and too low in 16. Against seven measured activation energies of eliminations from silanes, halodisilanes and germanes in the gas, r²SCAN+rVV10 with zero-point terms was off by 0.18 eV on average (8%), and missed our mark on the changes between like reactions (0.28 eV off, or about 100% of their mean size). On those molecules ωB97M-V (7%) and CCSD(T) (5%) met our marks. The highest step of one atom's removal didn't predict the measured activation energies of eight whole etches of Si and SiO₂, and missed our mark. Three of those, all by halogens or their atoms, had a stage for which no path to a stable product was found, and the other five were off by 0.8 eV on average (about 80%). These checks, and any counts of repeated searches, are from calculations in our DFT code, another code. The quickest 26 of 28 steps that were searched afresh in both codes had the same sort of outcome, though in one a search found only a part of the path. Their r²SCAN+rVV10 barriers and other energies differed by a mean 0.018 eV (under 2%), and by at most 0.05 eV but for two reaction energies (0.13 and 0.28 eV), whose searches probably found different products. The other 2 weren't compared. RPBE has no dispersion term, so can put a state that dispersion binds, as it does a large adsorbed molecule, far too high. The methods' agreement is therefore also counted without it. A value “on a cluster” is a hybrid's on the slab, corrected to the named method on a cluster that is cut from it, and so isn't independent of that hybrid's."}, {"for": ["Br", "I"], "about": "Plane-wave PAW DFT on slabs in VASP 6.6.1, with no zero-point terms. A learned potential proposed the structures, r²SCAN+rVV10 converged them, and any other method is a single point on those. Where 17 saddles from the same search were set against experiments, mostly for small molecules on silicon and metals, r²SCAN+rVV10's energy from the gas was off by 0.38 eV on average (70% of their mean size), and too low in 16. Against seven measured activation energies of eliminations from silanes, halodisilanes and germanes in the gas, r²SCAN+rVV10 with zero-point terms was off by 0.18 eV on average (8%), and missed our mark on the changes between like reactions (0.28 eV off, or about 100% of their mean size). On those molecules ωB97M-V (7%) and CCSD(T) (5%) met our marks. The highest step of one atom's removal didn't predict the measured activation energies of eight whole etches of Si and SiO₂, and missed our mark. Three of those, all by halogens or their atoms, had a stage for which no path to a stable product was found, and the other five were off by 0.8 eV on average (about 80%). These checks, and any counts of repeated searches, are from calculations in our DFT code, another code. The quickest 26 of 28 steps that were searched afresh in both codes had the same sort of outcome, though in one a search found only a part of the path. Their r²SCAN+rVV10 barriers and other energies differed by a mean 0.018 eV (under 2%), and by at most 0.05 eV but for two reaction energies (0.13 and 0.28 eV), whose searches probably found different products. The other 2 weren't compared. RPBE has no dispersion term, so can put a state that dispersion binds, as it does a large adsorbed molecule, far too high. The methods' agreement is therefore also counted without it."}], "members": [{"member": "F", "r²SCAN+rVV10": 1.68, "HSE06-D3(BJ)": 1.85, "rev-vdW-DF2": 1.6, "RPBE": 1.67, "ωB97M-V on a cluster": 1.89}, {"member": "Br", "note": "Its own record lists a doubt.", "r²SCAN+rVV10": 1.76, "HSE06-D3(BJ)": 1.75, "rev-vdW-DF2": 1.55, "RPBE": 2.29}, {"member": "I", "note": "Its own record lists a doubt. The path's start lies 1.35 eV above the adsorbed complex. No path up to it was converged, so a higher saddle may lie there. Its highest saddle adds the acid across the bond the other way round, and the H and the halogen then change places. ", "r²SCAN+rVV10": 2.16, "HSE06-D3(BJ)": 1.99, "rev-vdW-DF2": 1.8, "RPBE": 2.7}], "agreement": {"margin": 0.03, "all methods but RPBE and ωB97M-V on a cluster": {"on_each_member's_sign": {"agree": 3, "disagree": 0}, "on_each_pair's_order": {"agree": 2, "disagree": 1}}, "all methods": {"on_each_member's_sign": {"agree": 3, "disagree": 0}, "on_each_pair's_order": {"agree": 2, "disagree": 1}}, "HSE06-D3(BJ) against r²SCAN+rVV10": {"on_each_member's_sign": {"agree": 3, "disagree": 0}, "on_each_pair's_order": {"agree": 2, "disagree": 1}, "mean_difference": -0.00333, "mean_absolute_difference_as_percent_of_the_mean_size": 6.3, "mean_absolute_difference_in_changes_between_members_as_percent_of_their_mean_size": 70.8}, "rev-vdW-DF2 against r²SCAN+rVV10": {"on_each_member's_sign": {"agree": 3, "disagree": 0}, "on_each_pair's_order": {"agree": 2, "disagree": 1}, "mean_difference": -0.217, "mean_absolute_difference_as_percent_of_the_mean_size": 11.6, "mean_absolute_difference_in_changes_between_members_as_percent_of_their_mean_size": 58.3}, "RPBE against r²SCAN+rVV10": {"on_each_member's_sign": {"agree": 3, "disagree": 0}, "on_each_pair's_order": {"agree": 3, "disagree": 0}, "mean_difference": 0.353, "mean_absolute_difference_as_percent_of_the_mean_size": 19.3, "mean_absolute_difference_in_changes_between_members_as_percent_of_their_mean_size": 114.6}}}, {"quantity": "the largest rise on the whole way from the reactants to the products, any desorption included, in eV", "methods_and_checks": [{"for": ["F"], "about": "Plane-wave PAW DFT on slabs in VASP 6.6.1, with no zero-point terms. A learned potential proposed the structures, r²SCAN+rVV10 converged them, and any other method is a single point on those. Where 17 saddles from the same search were set against experiments, mostly for small molecules on silicon and metals, r²SCAN+rVV10's energy from the gas was off by 0.38 eV on average (70% of their mean size), and too low in 16. Against seven measured activation energies of eliminations from silanes, halodisilanes and germanes in the gas, r²SCAN+rVV10 with zero-point terms was off by 0.18 eV on average (8%), and missed our mark on the changes between like reactions (0.28 eV off, or about 100% of their mean size). On those molecules ωB97M-V (7%) and CCSD(T) (5%) met our marks. The highest step of one atom's removal didn't predict the measured activation energies of eight whole etches of Si and SiO₂, and missed our mark. Three of those, all by halogens or their atoms, had a stage for which no path to a stable product was found, and the other five were off by 0.8 eV on average (about 80%). These checks, and any counts of repeated searches, are from calculations in our DFT code, another code. The quickest 26 of 28 steps that were searched afresh in both codes had the same sort of outcome, though in one a search found only a part of the path. Their r²SCAN+rVV10 barriers and other energies differed by a mean 0.018 eV (under 2%), and by at most 0.05 eV but for two reaction energies (0.13 and 0.28 eV), whose searches probably found different products. The other 2 weren't compared. RPBE has no dispersion term, so can put a state that dispersion binds, as it does a large adsorbed molecule, far too high. The methods' agreement is therefore also counted without it. A value “on a cluster” is a hybrid's on the slab, corrected to the named method on a cluster that is cut from it, and so isn't independent of that hybrid's."}, {"for": ["Br", "I"], "about": "Plane-wave PAW DFT on slabs in VASP 6.6.1, with no zero-point terms. A learned potential proposed the structures, r²SCAN+rVV10 converged them, and any other method is a single point on those. Where 17 saddles from the same search were set against experiments, mostly for small molecules on silicon and metals, r²SCAN+rVV10's energy from the gas was off by 0.38 eV on average (70% of their mean size), and too low in 16. Against seven measured activation energies of eliminations from silanes, halodisilanes and germanes in the gas, r²SCAN+rVV10 with zero-point terms was off by 0.18 eV on average (8%), and missed our mark on the changes between like reactions (0.28 eV off, or about 100% of their mean size). On those molecules ωB97M-V (7%) and CCSD(T) (5%) met our marks. The highest step of one atom's removal didn't predict the measured activation energies of eight whole etches of Si and SiO₂, and missed our mark. Three of those, all by halogens or their atoms, had a stage for which no path to a stable product was found, and the other five were off by 0.8 eV on average (about 80%). These checks, and any counts of repeated searches, are from calculations in our DFT code, another code. The quickest 26 of 28 steps that were searched afresh in both codes had the same sort of outcome, though in one a search found only a part of the path. Their r²SCAN+rVV10 barriers and other energies differed by a mean 0.018 eV (under 2%), and by at most 0.05 eV but for two reaction energies (0.13 and 0.28 eV), whose searches probably found different products. The other 2 weren't compared. RPBE has no dispersion term, so can put a state that dispersion binds, as it does a large adsorbed molecule, far too high. The methods' agreement is therefore also counted without it."}], "members": [{"member": "F", "r²SCAN+rVV10": 1.68, "HSE06-D3(BJ)": 1.85, "rev-vdW-DF2": 1.6, "RPBE": 1.67, "ωB97M-V on a cluster": 1.89}, {"member": "Br", "note": "Its own record lists a doubt.", "r²SCAN+rVV10": 1.76, "HSE06-D3(BJ)": 1.75, "rev-vdW-DF2": 1.55, "RPBE": 2.36}, {"member": "I", "note": "Its own record lists a doubt. Its highest saddle adds the acid across the bond the other way round, and the H and the halogen then change places. ", "r²SCAN+rVV10": 2.16, "HSE06-D3(BJ)": 1.99, "rev-vdW-DF2": 1.8, "RPBE": 2.81}], "agreement": {"margin": 0.03, "all methods but RPBE and ωB97M-V on a cluster": {"on_each_member's_sign": {"agree": 3, "disagree": 0}, "on_each_pair's_order": {"agree": 2, "disagree": 1}}, "all methods": {"on_each_member's_sign": {"agree": 3, "disagree": 0}, "on_each_pair's_order": {"agree": 2, "disagree": 1}}, "HSE06-D3(BJ) against r²SCAN+rVV10": {"on_each_member's_sign": {"agree": 3, "disagree": 0}, "on_each_pair's_order": {"agree": 2, "disagree": 1}, "mean_difference": -0.00333, "mean_absolute_difference_as_percent_of_the_mean_size": 6.3, "mean_absolute_difference_in_changes_between_members_as_percent_of_their_mean_size": 70.8}, "rev-vdW-DF2 against r²SCAN+rVV10": {"on_each_member's_sign": {"agree": 3, "disagree": 0}, "on_each_pair's_order": {"agree": 2, "disagree": 1}, "mean_difference": -0.217, "mean_absolute_difference_as_percent_of_the_mean_size": 11.6, "mean_absolute_difference_in_changes_between_members_as_percent_of_their_mean_size": 58.3}, "RPBE against r²SCAN+rVV10": {"on_each_member's_sign": {"agree": 3, "disagree": 0}, "on_each_pair's_order": {"agree": 3, "disagree": 0}, "mean_difference": 0.413, "mean_absolute_difference_as_percent_of_the_mean_size": 22.5, "mean_absolute_difference_in_changes_between_members_as_percent_of_their_mean_size": 137.5}}}, {"quantity": "the saddle's energy from the gas, in eV", "methods_and_checks": [{"for": ["F"], "about": "Plane-wave PAW DFT on slabs in VASP 6.6.1, with no zero-point terms. A learned potential proposed the structures, r²SCAN+rVV10 converged them, and any other method is a single point on those. Where 17 saddles from the same search were set against experiments, mostly for small molecules on silicon and metals, r²SCAN+rVV10's energy from the gas was off by 0.38 eV on average (70% of their mean size), and too low in 16. Against seven measured activation energies of eliminations from silanes, halodisilanes and germanes in the gas, r²SCAN+rVV10 with zero-point terms was off by 0.18 eV on average (8%), and missed our mark on the changes between like reactions (0.28 eV off, or about 100% of their mean size). On those molecules ωB97M-V (7%) and CCSD(T) (5%) met our marks. The highest step of one atom's removal didn't predict the measured activation energies of eight whole etches of Si and SiO₂, and missed our mark. Three of those, all by halogens or their atoms, had a stage for which no path to a stable product was found, and the other five were off by 0.8 eV on average (about 80%). These checks, and any counts of repeated searches, are from calculations in our DFT code, another code. The quickest 26 of 28 steps that were searched afresh in both codes had the same sort of outcome, though in one a search found only a part of the path. Their r²SCAN+rVV10 barriers and other energies differed by a mean 0.018 eV (under 2%), and by at most 0.05 eV but for two reaction energies (0.13 and 0.28 eV), whose searches probably found different products. The other 2 weren't compared. RPBE has no dispersion term, so can put a state that dispersion binds, as it does a large adsorbed molecule, far too high. The methods' agreement is therefore also counted without it. A value “on a cluster” is a hybrid's on the slab, corrected to the named method on a cluster that is cut from it, and so isn't independent of that hybrid's."}, {"for": ["Br", "I"], "about": "Plane-wave PAW DFT on slabs in VASP 6.6.1, with no zero-point terms. A learned potential proposed the structures, r²SCAN+rVV10 converged them, and any other method is a single point on those. Where 17 saddles from the same search were set against experiments, mostly for small molecules on silicon and metals, r²SCAN+rVV10's energy from the gas was off by 0.38 eV on average (70% of their mean size), and too low in 16. Against seven measured activation energies of eliminations from silanes, halodisilanes and germanes in the gas, r²SCAN+rVV10 with zero-point terms was off by 0.18 eV on average (8%), and missed our mark on the changes between like reactions (0.28 eV off, or about 100% of their mean size). On those molecules ωB97M-V (7%) and CCSD(T) (5%) met our marks. The highest step of one atom's removal didn't predict the measured activation energies of eight whole etches of Si and SiO₂, and missed our mark. Three of those, all by halogens or their atoms, had a stage for which no path to a stable product was found, and the other five were off by 0.8 eV on average (about 80%). These checks, and any counts of repeated searches, are from calculations in our DFT code, another code. The quickest 26 of 28 steps that were searched afresh in both codes had the same sort of outcome, though in one a search found only a part of the path. Their r²SCAN+rVV10 barriers and other energies differed by a mean 0.018 eV (under 2%), and by at most 0.05 eV but for two reaction energies (0.13 and 0.28 eV), whose searches probably found different products. The other 2 weren't compared. RPBE has no dispersion term, so can put a state that dispersion binds, as it does a large adsorbed molecule, far too high. The methods' agreement is therefore also counted without it."}], "members": [{"member": "F", "r²SCAN+rVV10": 1.09, "HSE06-D3(BJ)": 1.38, "rev-vdW-DF2": 1.11, "RPBE": 1.53, "ωB97M-V on a cluster": 1.39}, {"member": "Br", "note": "Its own record lists a doubt.", "r²SCAN+rVV10": 1.54, "HSE06-D3(BJ)": 1.52, "rev-vdW-DF2": 1.35, "RPBE": 2.36}, {"member": "I", "note": "Its own record lists a doubt. Its highest saddle adds the acid across the bond the other way round, and the H and the halogen then change places. ", "r²SCAN+rVV10": 1.93, "HSE06-D3(BJ)": 1.69, "rev-vdW-DF2": 1.57, "RPBE": 2.81}], "agreement": {"margin": 0.03, "all methods but RPBE and ωB97M-V on a cluster": {"on_each_member's_sign": {"agree": 3, "disagree": 0}, "on_each_pair's_order": {"agree": 3, "disagree": 0}}, "all methods": {"on_each_member's_sign": {"agree": 3, "disagree": 0}, "on_each_pair's_order": {"agree": 3, "disagree": 0}}, "HSE06-D3(BJ) against r²SCAN+rVV10": {"on_each_member's_sign": {"agree": 3, "disagree": 0}, "on_each_pair's_order": {"agree": 3, "disagree": 0}, "mean_difference": 0.01, "mean_absolute_difference_as_percent_of_the_mean_size": 12.1, "mean_absolute_difference_in_changes_between_members_as_percent_of_their_mean_size": 63.1}, "rev-vdW-DF2 against r²SCAN+rVV10": {"on_each_member's_sign": {"agree": 3, "disagree": 0}, "on_each_pair's_order": {"agree": 3, "disagree": 0}, "mean_difference": -0.177, "mean_absolute_difference_as_percent_of_the_mean_size": 12.5, "mean_absolute_difference_in_changes_between_members_as_percent_of_their_mean_size": 45.2}, "RPBE against r²SCAN+rVV10": {"on_each_member's_sign": {"agree": 3, "disagree": 0}, "on_each_pair's_order": {"agree": 3, "disagree": 0}, "mean_difference": 0.713, "mean_absolute_difference_as_percent_of_the_mean_size": 46.9, "mean_absolute_difference_in_changes_between_members_as_percent_of_their_mean_size": 52.4}}}, {"quantity": "the adsorption energy, in eV", "methods_and_checks": [{"for": ["F"], "about": "Plane-wave PAW DFT on slabs in VASP 6.6.1, with no zero-point terms. A learned potential proposed the structures, r²SCAN+rVV10 converged them, and any other method is a single point on those. Where 17 saddles from the same search were set against experiments, mostly for small molecules on silicon and metals, r²SCAN+rVV10's energy from the gas was off by 0.38 eV on average (70% of their mean size), and too low in 16. Against seven measured activation energies of eliminations from silanes, halodisilanes and germanes in the gas, r²SCAN+rVV10 with zero-point terms was off by 0.18 eV on average (8%), and missed our mark on the changes between like reactions (0.28 eV off, or about 100% of their mean size). On those molecules ωB97M-V (7%) and CCSD(T) (5%) met our marks. The highest step of one atom's removal didn't predict the measured activation energies of eight whole etches of Si and SiO₂, and missed our mark. Three of those, all by halogens or their atoms, had a stage for which no path to a stable product was found, and the other five were off by 0.8 eV on average (about 80%). These checks, and any counts of repeated searches, are from calculations in our DFT code, another code. The quickest 26 of 28 steps that were searched afresh in both codes had the same sort of outcome, though in one a search found only a part of the path. Their r²SCAN+rVV10 barriers and other energies differed by a mean 0.018 eV (under 2%), and by at most 0.05 eV but for two reaction energies (0.13 and 0.28 eV), whose searches probably found different products. The other 2 weren't compared. RPBE has no dispersion term, so can put a state that dispersion binds, as it does a large adsorbed molecule, far too high. The methods' agreement is therefore also counted without it. A value “on a cluster” is a hybrid's on the slab, corrected to the named method on a cluster that is cut from it, and so isn't independent of that hybrid's."}, {"for": ["Br", "I"], "about": "Plane-wave PAW DFT on slabs in VASP 6.6.1, with no zero-point terms. A learned potential proposed the structures, r²SCAN+rVV10 converged them, and any other method is a single point on those. Where 17 saddles from the same search were set against experiments, mostly for small molecules on silicon and metals, r²SCAN+rVV10's energy from the gas was off by 0.38 eV on average (70% of their mean size), and too low in 16. Against seven measured activation energies of eliminations from silanes, halodisilanes and germanes in the gas, r²SCAN+rVV10 with zero-point terms was off by 0.18 eV on average (8%), and missed our mark on the changes between like reactions (0.28 eV off, or about 100% of their mean size). On those molecules ωB97M-V (7%) and CCSD(T) (5%) met our marks. The highest step of one atom's removal didn't predict the measured activation energies of eight whole etches of Si and SiO₂, and missed our mark. Three of those, all by halogens or their atoms, had a stage for which no path to a stable product was found, and the other five were off by 0.8 eV on average (about 80%). These checks, and any counts of repeated searches, are from calculations in our DFT code, another code. The quickest 26 of 28 steps that were searched afresh in both codes had the same sort of outcome, though in one a search found only a part of the path. Their r²SCAN+rVV10 barriers and other energies differed by a mean 0.018 eV (under 2%), and by at most 0.05 eV but for two reaction energies (0.13 and 0.28 eV), whose searches probably found different products. The other 2 weren't compared. RPBE has no dispersion term, so can put a state that dispersion binds, as it does a large adsorbed molecule, far too high. The methods' agreement is therefore also counted without it."}], "members": [{"member": "F", "r²SCAN+rVV10": -0.58, "HSE06-D3(BJ)": -0.47, "rev-vdW-DF2": -0.49, "RPBE": -0.13, "ωB97M-V on a cluster": -0.5}, {"member": "Br", "note": "Its own record lists a doubt.", "r²SCAN+rVV10": -0.21, "HSE06-D3(BJ)": -0.23, "rev-vdW-DF2": -0.2, "RPBE": 0.07}, {"member": "I", "note": "Its own record lists a doubt.", "r²SCAN+rVV10": -0.23, "HSE06-D3(BJ)": -0.3, "rev-vdW-DF2": -0.22, "RPBE": 0.11}], "agreement": {"margin": 0.03, "all methods but RPBE and ωB97M-V on a cluster": {"on_each_member's_sign": {"agree": 3, "disagree": 0}, "on_each_pair's_order": {"agree": 2, "disagree": 0, "too_close_to_tell": 1}}, "all methods": {"on_each_member's_sign": {"agree": 1, "disagree": 2}, "on_each_pair's_order": {"agree": 2, "disagree": 1}}, "HSE06-D3(BJ) against r²SCAN+rVV10": {"on_each_member's_sign": {"agree": 3, "disagree": 0}, "on_each_pair's_order": {"agree": 2, "disagree": 0, "too_close_to_tell": 1}, "mean_difference": 0.00667, "mean_absolute_difference_as_percent_of_the_mean_size": 19.6, "mean_absolute_difference_in_changes_between_members_as_percent_of_their_mean_size": 48.6}, "rev-vdW-DF2 against r²SCAN+rVV10": {"on_each_member's_sign": {"agree": 3, "disagree": 0}, "on_each_pair's_order": {"agree": 2, "disagree": 0, "too_close_to_tell": 1}, "mean_difference": 0.0367, "mean_absolute_difference_as_percent_of_the_mean_size": 10.8, "mean_absolute_difference_in_changes_between_members_as_percent_of_their_mean_size": 21.6}, "RPBE against r²SCAN+rVV10": {"on_each_member's_sign": {"agree": 1, "disagree": 2}, "on_each_pair's_order": {"agree": 2, "disagree": 0, "too_close_to_tell": 1}, "mean_difference": 0.357, "mean_absolute_difference_as_percent_of_the_mean_size": 104.9, "mean_absolute_difference_in_changes_between_members_as_percent_of_their_mean_size": 45.9}}}, {"quantity": "the reaction energy, in eV", "methods_and_checks": [{"for": ["F"], "about": "Plane-wave PAW DFT on slabs in VASP 6.6.1, with no zero-point terms. A learned potential proposed the structures, r²SCAN+rVV10 converged them, and any other method is a single point on those. Where 17 saddles from the same search were set against experiments, mostly for small molecules on silicon and metals, r²SCAN+rVV10's energy from the gas was off by 0.38 eV on average (70% of their mean size), and too low in 16. Against seven measured activation energies of eliminations from silanes, halodisilanes and germanes in the gas, r²SCAN+rVV10 with zero-point terms was off by 0.18 eV on average (8%), and missed our mark on the changes between like reactions (0.28 eV off, or about 100% of their mean size). On those molecules ωB97M-V (7%) and CCSD(T) (5%) met our marks. The highest step of one atom's removal didn't predict the measured activation energies of eight whole etches of Si and SiO₂, and missed our mark. Three of those, all by halogens or their atoms, had a stage for which no path to a stable product was found, and the other five were off by 0.8 eV on average (about 80%). These checks, and any counts of repeated searches, are from calculations in our DFT code, another code. The quickest 26 of 28 steps that were searched afresh in both codes had the same sort of outcome, though in one a search found only a part of the path. Their r²SCAN+rVV10 barriers and other energies differed by a mean 0.018 eV (under 2%), and by at most 0.05 eV but for two reaction energies (0.13 and 0.28 eV), whose searches probably found different products. The other 2 weren't compared. RPBE has no dispersion term, so can put a state that dispersion binds, as it does a large adsorbed molecule, far too high. The methods' agreement is therefore also counted without it. A value “on a cluster” is a hybrid's on the slab, corrected to the named method on a cluster that is cut from it, and so isn't independent of that hybrid's."}, {"for": ["Br", "I"], "about": "Plane-wave PAW DFT on slabs in VASP 6.6.1, with no zero-point terms. A learned potential proposed the structures, r²SCAN+rVV10 converged them, and any other method is a single point on those. Where 17 saddles from the same search were set against experiments, mostly for small molecules on silicon and metals, r²SCAN+rVV10's energy from the gas was off by 0.38 eV on average (70% of their mean size), and too low in 16. Against seven measured activation energies of eliminations from silanes, halodisilanes and germanes in the gas, r²SCAN+rVV10 with zero-point terms was off by 0.18 eV on average (8%), and missed our mark on the changes between like reactions (0.28 eV off, or about 100% of their mean size). On those molecules ωB97M-V (7%) and CCSD(T) (5%) met our marks. The highest step of one atom's removal didn't predict the measured activation energies of eight whole etches of Si and SiO₂, and missed our mark. Three of those, all by halogens or their atoms, had a stage for which no path to a stable product was found, and the other five were off by 0.8 eV on average (about 80%). These checks, and any counts of repeated searches, are from calculations in our DFT code, another code. The quickest 26 of 28 steps that were searched afresh in both codes had the same sort of outcome, though in one a search found only a part of the path. Their r²SCAN+rVV10 barriers and other energies differed by a mean 0.018 eV (under 2%), and by at most 0.05 eV but for two reaction energies (0.13 and 0.28 eV), whose searches probably found different products. The other 2 weren't compared. RPBE has no dispersion term, so can put a state that dispersion binds, as it does a large adsorbed molecule, far too high. The methods' agreement is therefore also counted without it."}], "members": [{"member": "F", "r²SCAN+rVV10": 0.11, "HSE06-D3(BJ)": 0.37, "rev-vdW-DF2": 0.24, "RPBE": 0.62, "ωB97M-V on a cluster": 0.23}, {"member": "Br", "note": "Its own record lists a doubt.", "r²SCAN+rVV10": 0.47, "HSE06-D3(BJ)": 0.48, "rev-vdW-DF2": 0.4, "RPBE": 1.34}, {"member": "I", "note": "Its own record lists a doubt. It's to the lowest product found. The path's own is +1.08 eV in r²SCAN+rVV10.", "r²SCAN+rVV10": 0.92, "HSE06-D3(BJ)": 0.69, "rev-vdW-DF2": 0.64, "RPBE": 1.84}], "agreement": {"margin": 0.03, "all methods but RPBE and ωB97M-V on a cluster": {"on_each_member's_sign": {"agree": 3, "disagree": 0}, "on_each_pair's_order": {"agree": 3, "disagree": 0}}, "all methods": {"on_each_member's_sign": {"agree": 3, "disagree": 0}, "on_each_pair's_order": {"agree": 3, "disagree": 0}}, "HSE06-D3(BJ) against r²SCAN+rVV10": {"on_each_member's_sign": {"agree": 3, "disagree": 0}, "on_each_pair's_order": {"agree": 3, "disagree": 0}, "mean_difference": 0.0133, "mean_absolute_difference_as_percent_of_the_mean_size": 33.3, "mean_absolute_difference_in_changes_between_members_as_percent_of_their_mean_size": 60.5}, "rev-vdW-DF2 against r²SCAN+rVV10": {"on_each_member's_sign": {"agree": 3, "disagree": 0}, "on_each_pair's_order": {"agree": 3, "disagree": 0}, "mean_difference": -0.0733, "mean_absolute_difference_as_percent_of_the_mean_size": 32.0, "mean_absolute_difference_in_changes_between_members_as_percent_of_their_mean_size": 50.6}, "RPBE against r²SCAN+rVV10": {"on_each_member's_sign": {"agree": 3, "disagree": 0}, "on_each_pair's_order": {"agree": 3, "disagree": 0}, "mean_difference": 0.767, "mean_absolute_difference_as_percent_of_the_mean_size": 153.3, "mean_absolute_difference_in_changes_between_members_as_percent_of_their_mean_size": 50.6}}}]}